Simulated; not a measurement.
{"formula": "Cu2ZnHfS4", "space_group": "I-42m", "property": "phonon spectrum", "method": {"name": "harmonic phonons by finite displacements in r²SCAN", "program": "The DFT code for the forces and phonopy 4.13 for the dynamical matrices, with our own scripts for the force constants, their interpolation and the sums", "known_error": "In our tests of r²SCAN on insulators without moments, the highest optical frequency at Γ, without any longitudinal shift, was typically 1.3% from the measured one (91 crystals) and the entropy at 298 K 1.2% (62), with nine in ten within about 6 and 4%, but one soft polar mode was 30% too low. Those tests had phonopy's usual interpolation, and not this one, which hasn't been tested against measurement. It's least sure for the softest sound waves, which it can make too stiff or too soft, and so for the displacements, above all in layers, chains or molecules."}, "notes": ["The force constants are from frozen waves at 4 distinct wavevectors, on a superlattice that is at least 10 Å across.", "The LO–TO splitting is from Born charges and ε∞ found by perturbation theory with r²SCAN.", "The optical frequencies at Γ are without the shift of the longitudinal modes.", "The sums over the modes are given whether or not the crystal survives to each temperature, and leave out anharmonicity and thermal expansion.", "An instability between the calculated wavevectors could be missed, as could a weak one to a uniform strain.", "The Debye temperature is that of a Debye spectrum with the same mean frequency, and can lie far from the usual one, which rests on the sound waves.", "Wavevectors q are in the reciprocal axes of the conventional cell.", "The values leave out spin–orbit coupling.", "The remaining notes are on the crystal's structure and ground state.", "r²SCAN puts Cu's and Ag's filled d levels too high, so such a compound's gap is typically 0.6 to 1.1 eV too narrow, and can close."], "values": {"has_imaginary_modes": false, "highest_frequency_cm-1": 379, "optical_frequencies_at_gamma_cm-1": [67, 67, 68, 81, 90, 90, 142, 153, 153, 243, 243, 269, 275, 287, 287, 288, 299, 344, 344, 361, 373], "highest_longitudinal_frequency_at_gamma_cm-1": 377, "frequencies_at_zone_boundary_cm-1": {"q = (1/2, 1/2, 0)": [43, 50, 52, 57, 59, 62, 76, 86, 129, 138, 140, 148, 247, 252, 254, 277, 278, 284, 290, 300, 345, 346, 371, 379], "q = (1/2, 0, 1/2)": [49, 55, 63, 70, 72, 78, 84, 91, 115, 134, 143, 144, 255, 258, 263, 268, 271, 287, 292, 294, 345, 362, 368, 375], "q = (0, 0, 1)": [53, 53, 58, 58, 58, 70, 83, 83, 110, 120, 157, 157, 246, 246, 263, 278, 281, 281, 283, 297, 347, 347, 375, 377]}, "dispersion_cm-1": {"(ζ, 0, 0)": {"ζ = 0": [0, 0, 0, 67, 67, 68, 81, 90, 91, 142, 153, 155, 243, 253, 269, 275, 287, 288, 292, 299, 344, 361, 372, 373], "ζ = 1/4*": [30, 38, 61, 63, 67, 75, 81, 89, 91, 142, 149, 149, 247, 259, 268, 269, 276, 289, 293, 300, 345, 361, 367, 377], "ζ = 1/2*": [51, 58, 61, 65, 75, 76, 84, 90, 114, 136, 138, 147, 256, 259, 259, 271, 273, 287, 288, 295, 345, 362, 366, 377], "ζ = 3/4*": [57, 58, 60, 66, 66, 73, 80, 87, 114, 124, 150, 154, 250, 250, 262, 277, 277, 285, 285, 291, 346, 354, 373, 375], "ζ = 1": [53, 53, 58, 58, 58, 70, 83, 83, 110, 120, 157, 157, 246, 246, 263, 278, 281, 281, 283, 297, 347, 347, 375, 377]}, "(ζ, ζ, 0)": {"ζ = 0": [0, 0, 0, 67, 67, 68, 81, 90, 91, 142, 153, 155, 243, 253, 269, 275, 287, 288, 292, 299, 344, 361, 372, 373], "ζ = 1/8*": [18, 26, 49, 66, 67, 68, 83, 88, 91, 142, 151, 152, 244, 257, 270, 271, 279, 291, 293, 300, 345, 356, 371, 377], "ζ = 1/4*": [32, 50, 62, 63, 67, 81, 81, 87, 94, 142, 146, 147, 247, 263, 264, 268, 272, 288, 297, 298, 345, 350, 372, 378], "ζ = 3/8*": [41, 58, 58, 59, 63, 67, 73, 87, 119, 140, 141, 148, 248, 254, 258, 273, 275, 286, 293, 299, 345, 346, 372, 379], "ζ = 1/2": [43, 50, 52, 57, 59, 62, 76, 86, 129, 138, 140, 148, 247, 252, 254, 277, 278, 284, 290, 300, 345, 346, 371, 379]}, "(0, 0, ζ)": {"ζ = 0": [0, 0, 0, 67, 67, 68, 81, 90, 90, 142, 153, 153, 243, 243, 275, 283, 287, 287, 288, 299, 344, 344, 373, 377], "ζ = 1/4*": [16, 16, 33, 66, 67, 67, 80, 89, 89, 141, 154, 154, 243, 243, 272, 282, 286, 286, 290, 297, 344, 344, 373, 377], "ζ = 1/2*": [31, 31, 62, 64, 66, 66, 80, 86, 86, 137, 155, 155, 244, 244, 268, 280, 284, 284, 291, 293, 345, 345, 374, 377], "ζ = 3/4*": [44, 44, 60, 63, 63, 71, 84, 84, 95, 129, 157, 157, 245, 245, 264, 278, 282, 282, 285, 296, 346, 346, 375, 377], "ζ = 1": [53, 53, 58, 58, 58, 70, 83, 83, 110, 120, 157, 157, 246, 246, 263, 278, 281, 281, 283, 297, 347, 347, 375, 377]}}, "density_of_states": {"bin_width_cm-1": 20, "percent_of_modes": [0, 1, 9, 16, 8, 2, 5, 9, 0, 0, 0, 0, 9, 11, 13, 0, 0, 8, 9]}, "mean_frequency_cm-1": 196, "mean_frequency_by_element_cm-1": {"Cu": 111, "Zn": 141, "Hf": 120, "S": 271}, "debye_temperature_of_the_mean_frequency_K": 376, "widest_gap_cm-1": 86, "branch_groups": [{"branches": 12, "range_cm-1": [0, 157], "kinetic_energy_percent": {"Cu": 45, "Hf": 21, "Zn": 20, "S": 14}}, {"branches": 8, "range_cm-1": [243, 300], "kinetic_energy_percent": {"S": 84}}, {"branches": 4, "range_cm-1": [344, 379], "kinetic_energy_percent": {"S": 88, "Hf": 11}}], "zero_point_energy_meV_per_atom": 36.4, "vibrational_free_energy_meV_per_atom": {"50 K": 36, "100 K": 31, "200 K": 12, "298 K": -18, "600 K": -150, "1000 K": -384}, "vibrational_entropy_J_per_K_mol_atoms": {"50 K": 4.9, "100 K": 12.4, "200 K": 24.5, "298 K": 33.1, "600 K": 49.7, "1000 K": 62.2}, "isochoric_heat_capacity_J_per_K_mol_atoms": {"50 K": 7.8, "100 K": 14.0, "200 K": 20.5, "298 K": 22.7, "600 K": 24.3, "1000 K": 24.7}, "isochoric_specific_heat_at_298_K_J_per_g_K": 0.364, "mean_on_site_force_constant_N_per_m": {"Cu": 61, "Zn": 99, "Hf": 271, "S": 155}, "rms_displacement_along_one_axis_at_298_K_Å": {"Cu": 0.14, "Zn": 0.12, "Hf": 0.099, "S": 0.108}, "rms_displacement_along_one_axis_at_0_K_Å": {"Cu": 0.056, "Zn": 0.05, "Hf": 0.036, "S": 0.052}, "rms_displacement_by_axis_at_298_K_Å": {"Cu": {"c": 0.153, "perpendicular to c": 0.134}, "Zn": {"c": 0.116, "perpendicular to c": 0.122}, "Hf": {"c": 0.103, "perpendicular to c": 0.097}, "S": {"c": 0.104, "perpendicular to c": 0.11}}}, "structure": {"cell": {"a": 5.451, "c": 10.617}, "sites": [["Cu", "4d", 0, 0.5, 0.25], ["Zn", "2a", 0, 0, 0], ["Hf", "2b", 0, 0, 0.5], ["S", "8i", 0.2445, 0.2445, 0.1306]], "relaxed_in": "r²SCAN", "starting_structure": "a calculated one from the Alexandria database"}, "ground_state": {"method": "r²SCAN", "program": "dft", "energy_above_hull_meV_per_atom": 69, "magnetic_order": "none"}, "notes_on_the_results": {"notes": ["For the interpolation, each force constant, apart from the dipoles' part, which is summed by Ewald's method, is shared among its pair's periodic images, with weights that fall as the seventh power of their distance, and the shares are then adjusted to meet Born and Huang's conditions of rotational invariance and zero stress. That leaves the modes at the superlattice's own wavevectors as they were calculated.", "The zone's boundary is listed only where a wave doubles the cell. The softest mode there has 36% of its kinetic energy on Cu, 32% on Zn, 22% on S and 11% on Hf. Zn moves furthest.", "The dispersion's lines are in the reciprocal axes of the conventional cell, and run from Γ up to the wave that doubles the primitive cell. A point with * is interpolated, which is least sure for the lowest branches, and can make a real mode imaginary, or an imaginary one real. At ζ = 0 the longitudinal modes have their shift for that direction."]}, "run_times": {"this_property": ["r²SCAN single point, 11 runs (8 atoms, 128 k-points): 15 to 28 s each on 4 vCPUs (Intel Xeon), summing to 4.4 min.", "r²SCAN single point, 24 runs (16 atoms, 64 k-points): 9 to 29 s each on 16 vCPUs, summing to 7.1 min.", "r²SCAN DFPT permittivity and Born charges with their ground state (8 atoms, 147 k-points, further k-points of its own for the field's response): 16 s on 16 vCPUs (Intel Xeon).", "phonopy, phonon spectrum and thermal properties from given force constants (8 atoms): 3 s on 4 vCPUs (Intel Xeon).", "phonopy, phonon spectrum and thermal properties from given force constants (8 atoms): 11 s on 1 vCPU (Intel Xeon).", "phonopy, phonon density of states from given force constants (8 atoms): 4 s on 1 vCPU (Intel Xeon).", "phonopy, phonon dispersion from given force constants (8 atoms): 1 s on 1 vCPU (Intel Xeon).", "Together these used 2.3 vCPU-hours."]}}